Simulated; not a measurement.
{"formula": "Tl9YSe6", "space_group": "I4/m", "property": "orbital make-up of the electronic states", "method": {"name": "r²SCAN+rVV10, with Löwdin's projections of the states", "program": "our DFT code", "known_error": "In our tests on 61 crystals, our DFT code and VASP agreed within 0.05 eV on a centre and 1 point on a share nine times in ten, but another choice of orbitals often changes a share by 10 to 60% of itself, and typically moves a centre by 0.1 eV, or by 0.3 for an early metal's d and 0.7 for a metal's p."}, "notes": ["Our DFT code projects the states on free atoms' orbitals, made orthogonal by Löwdin's method, and our own script averages over energy, so counts and shares are approximate.", "A shell's centre is the mean energy of the middle 80% of its filled states, over all its element's atoms, and its marks are the means around their 10% and 90% points. Its count includes its share of the bonds, so a formally empty shell has one too.", "Energies are from the valence-band top, and states are counted down to −17 eV. A shell may have gaps between its marks, so its centre is a mean and needn't be a level. Weight in a distant band can pull a mark far out, and the centre too.", "The shares of the highest filled and the lowest empty state are means over any states that are degenerate with them. Those within 0.3 eV can differ, since a flatter band nearby can outweigh that state.", "The rest of the states lies in shells that aren't named, such as most elements' outer s, or in no orbital, as between the atoms. Most metals' empty p shells aren't projected on, so their neighbours' counts and shares take in part of that weight.", "The d shell of Y is wide enough to take in part of the neighbours' states, so its weight in the filled states can be too high.", "These states are calculated without spin–orbit coupling, which would split Se 4p and Tl 6p.", "The remaining notes are on the crystal's structure and ground state.", "Without spin–orbit coupling, a narrow gap in r²SCAN+rVV10 of a compound of Sb, Te, Hg or Tl can be too wide as well as too narrow.", "With spin–orbit coupling a gap in r²SCAN+rVV10 is usually too narrow, so it needn't be nearer the real one than the gap without."], "structure": {"cell": {"a": 8.453, "c": 12.828}, "sites": [["Tl", "2a", 0, 0, 0], ["Tl", "16i", 0.1451, 0.3459, 0.3436], ["Y", "2b", 0, 0, 0.5], ["Se", "4e", 0, 0, 0.2762], ["Se", "8h", 0.1843, 0.3558, 0]], "relaxed_in": "r²SCAN+rVV10", "starting_structure": "a calculated one, made by putting other elements into a structure from the Materials Project or the Crystallography Open Database and relaxing it with the learned potential PET-OMat"}, "values": {"filled_shells": {"Tl 6s": {"electrons_per_atom": 1.7, "centre_eV": -5.12, "lower_mark_eV": -7.2, "upper_mark_eV": -1.3}, "Tl 6p": {"electrons_per_atom": 1.1, "centre_eV": null, "lower_mark_eV": null, "upper_mark_eV": -1.4}, "Y 4d": {"electrons_per_atom": 1.8, "centre_eV": null, "lower_mark_eV": null, "upper_mark_eV": -1.3}, "Se 4p": {"electrons_per_atom": 4.5, "centre_eV": -2.2, "lower_mark_eV": -5.0, "upper_mark_eV": -0.9}}, "shares_within_0.3_eV_of_the_valence_band_top_percent": {"Se 4p": 52, "Tl 6s": 33, "Tl 6p": 12, "the rest": 2}, "shares_within_0.3_eV_of_the_conduction_band_bottom_percent": {"Tl 6p": 69, "Se 4p": 7, "Y 4d": 5, "Tl 6s": 5, "the rest": 13}, "shares_of_the_highest_filled_state_percent": {"Se 4p": 49, "Tl 6s": 33, "Tl 6p": 14, "the rest": 3}, "shares_of_the_lowest_empty_state_percent": {"Tl 6p": 75, "Tl 6s": 9, "Y 4d": 3, "Se 4p": 2, "the rest": 12}}, "ground_state": {"method": "r²SCAN+rVV10", "program": "our DFT code", "energy_above_hull_meV_per_atom": 13, "magnetic_order": "none"}, "notes_on_the_results": {"notes": ["Part of Tl 6p lies far down, among the s bands, which pull its lower mark down to −12.3 eV, and can pull its centre too, which comes out at −4.41 eV, so neither is given as a value.", "Part of Y 4d lies far down, among the s bands, which pull its lower mark down to −11.5 eV, and can pull its centre too, which comes out at −3.70 eV, so neither is given as a value."]}, "run_times": {"this_property": ["Our DFT code, r²SCAN+rVV10 single point with density of states (16 atoms, 5×5×5 k-mesh, 9×9×9 k-mesh for the density of states): 72 s on 16 vCPUs (Intel Xeon)."]}}